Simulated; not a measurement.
{"reaction": "BiH2(OEt) → BiH2(OH) + C2H4", "what": "Loss of an alkene from OEt in ethoxodihydridobismuth, in the gas", "ligands": {"OEt": "ethoxo", "OH": "hydroxo"}, "about": "Each species is calculated as one uncharged molecule in vacuum, in its lowest form found, whatever its form in a real solid, liquid or vapour. Molecules are chosen to fill series, and some have never been made.", "series": ["Loss of an alkene from OEt in MH2(OEt), in the gas", "Loss of an alkene from X in BiH2X, in the gas"], "method": {"program": "The DFT code, in Gaussian basis sets, with all electrons and scalar relativity (X2C).", "structures": "Shapes, conformers and spins were searched with the learned potential OrbMol-v2. The lowest few of each spin were then relaxed in PBE0-D3(BJ), which also gave the harmonic vibrations. That used x2c-TZVPPall on C and H, and the energies' basis on other atoms.", "energies": "Single points on those structures, each with a search for lower electronic states, in x2c-TZVPPall (quadruple zeta from K on) with added diffuse functions, and with no counterpoise correction. Open shells are unrestricted, and so is a singlet where that lowers it. Each species has the spin that is lowest in ωB97M-V, which is the main method. ωB97M(2) is a double hybrid.", "CCSD(T)": "On restricted Hartree–Fock orbitals, in x2c-TZVPPall, plus MP2's change on going to x2c-QZVPPall with added diffuse functions. Hf to Hg instead have cc-pwCVTZ-PP and cc-pwCVQZ-PP, with core potentials. The valence is correlated, with any shells just under it, and the rest is frozen. It isn't extrapolated to a complete basis.", "thermal_terms": "An ideal gas at 1 bar, of rigid rotors with PBE0-D3(BJ)'s unscaled harmonic vibrations. The entropy of modes under about 100 cm⁻¹ is damped by Grimme's formula. Only one conformer counts, so entropies and free energies of floppy molecules are rough. All the methods share these terms, and the spin–orbit shift.", "charges_and_bond_orders": "Intrinsic charges and spin populations come from the DFT code's own form of intrinsic atomic orbitals, and bond orders are Wiberg–Mayer indices in similar orbitals.", "spin_orbit_coupling": "Its shift is that of self-consistent two-component PBE0, in a triple-zeta basis with spin–orbit core potentials on heavy atoms. A light degenerate radical has its first-order lowering instead, and a free F, Cl or Br atom has its hydride's shift plus that lowering (an atom's from the DFT code's built-in PBE atom)."}, "check_against_measurements": "This kind of step is unchecked, as the check had no such case. On 16 measured enthalpies of reductive elimination (of H2, CH4, SiH4 or a halogen, mostly from groups 13 and 14), ωB97M-V is off by a mean of 11 kJ/mol (3.7%), and passes the marks that were set beforehand.", "check_of_the_search": "Of 139 random reactions that were searched again, with 2.5 times the effort and other random starts, 0 of 263 species and 2 of 32 saddles came out over 4 kJ/mol lower. The largest fall in a barrier was 41 kJ/mol (13%). The reaction enthalpies moved by a mean of 0.1 kJ/mol (0.04%). That leaves out 1 whose repeat hadn't ended.", "products_less_reactants": {"enthalpy_at_298_K_kJ_per_mol": {"ωB97M-V": 61.7, "PBE0-D3(BJ)": 74.8, "r²SCAN-D4": 69.1, "ωB97M(2)": 65.1, "CCSD(T)": 59.5}, "agreement": "The 5 values agree on its sign. They span 15 kJ/mol, or 25% of ωB97M-V's.", "its_parts_kJ_per_mol": {"ωB97M-V electronic energy": 72.6, "spin–orbit shift": 0.5, "PBE0-D3(BJ) zero-point energy": -15.1, "heating to 298 K": 3.8}, "PBE0-D3(BJ)_entropy_at_298_K_J_per_mol_K": 157, "ωB97M-V_Gibbs_energy_at_1_bar_kJ_per_mol": {"298 K": 15, "500 K": -18, "700 K": -51}, "D3(BJ)_dispersion's_part_of_PBE0's_value_kJ_per_mol": 7.5}, "barrier": {"path": "One step, in the reactant's spin, in which a hydrogen moves from the alkyl group's second carbon to the ligand's donor atom, whose bond to that group breaks. No other mechanism was searched, and one may be faster.", "search": "It's the lowest found in 24 tries with the learned potential OrbMol-v2, refined in PBE0-D3(BJ). It was followed downhill to both sides in PBE0-D3(BJ) too.", "check_against_measurements": "This kind of step is unchecked, as the check had no such case. A check on 9 measured activation energies (of β-hydride elimination from alkyls of B, Al and Ga, and of the decay of SiH4, Si2H6 and GeH4) missed its marks, as only 5 gave a saddle in PBE0. With ωB97M-V added for such saddles, 9 of the same cases give one, and ωB97M-V is off by a mean of 10 kJ/mol (6.3%), and most on Si2H6, whose saddle lies under its products. Its changes between like molecules are 83% off, and too few are clear for a verdict.", "from_the_separate_reactants_to_the_saddle_without_tunnelling": {"enthalpy_at_298_K_kJ_per_mol": {"ωB97M-V": 253.9, "PBE0-D3(BJ)": 234.5, "r²SCAN-D4": 223.1, "ωB97M(2)": 254.0, "CCSD(T)": 248.4}, "agreement": "The 5 values agree on its sign. They span 31 kJ/mol, or 12% of ωB97M-V's.", "its_parts_kJ_per_mol": {"ωB97M-V electronic energy": 276.0, "spin–orbit shift": -3.0, "PBE0-D3(BJ) zero-point energy": -20.1, "heating to 298 K": 1.0}, "PBE0-D3(BJ)_entropy_at_298_K_J_per_mol_K": 8, "ωB97M-V_Gibbs_energy_at_1_bar_kJ_per_mol": {"298 K": 252, "500 K": 250, "700 K": 249}, "D3(BJ)_dispersion's_part_of_PBE0's_value_kJ_per_mol": -0.4}, "saddle_in_PBE0-D3(BJ)": {"imaginary_wavenumber_cm⁻¹": 1135, "breaking": [{"bond": "C–H", "length_Å": 1.649, "order": 0.28}, {"bond": "O–C", "length_Å": 1.577, "order": 0.72}], "forming": [{"bond": "O–H", "length_Å": 1.096, "order": 0.55}], "moving_hydrogen's_intrinsic_charge_e": 0.34, "centre's_intrinsic_charge_e": 0.57, "atoms_Å": "Bi 0.000 0.000 0.000; H -0.674 1.628 0.315; H 1.252 0.290 1.246; C -2.735 -1.549 3.132; C -1.814 -0.464 2.907; O -1.355 -0.905 1.464; H -2.440 -2.351 3.797; H -2.061 -1.725 1.636; H -3.797 -1.352 3.059; H -0.899 -0.444 3.496; H -2.227 0.534 2.773"}}, "rates": {"method": "Transition-state theory for this one path, with no tunnelling or recrossing. It's capped where the step or its reverse would outrun the collisions of hard spheres 5 Å across. It's the forward rate alone, in the high-pressure limit, so a small molecule at a reactor's pressure can be far slower, and a surface far faster. The rates aren't checked against measurements, and an error of 10 kJ/mol changes one 8-fold at 300 °C. The methods share their entropies, whose error can be tenfold too, and isn't in the spread.", "200 °C": {"log10_of_the_rate_per_s": {"ωB97M-V": -14.7, "PBE0-D3(BJ)": -12.5, "r²SCAN-D4": -11.3, "ωB97M(2)": -14.7, "CCSD(T)": -14.1}, "spread_across_methods_in_powers_of_ten": 3.4, "in_ωB97M-V": {"set_by": "the saddle", "ΔH_kJ_per_mol": 255, "log10_of_the_prefactor_of_exp(−ΔH/RT)_per_s": 13.5}}, "300 °C": {"log10_of_the_rate_per_s": {"ωB97M-V": -9.7, "PBE0-D3(BJ)": -7.9, "r²SCAN-D4": -6.9, "ωB97M(2)": -9.7, "CCSD(T)": -9.2}, "spread_across_methods_in_powers_of_ten": 2.8, "in_ωB97M-V": {"set_by": "the saddle", "ΔH_kJ_per_mol": 255, "log10_of_the_prefactor_of_exp(−ΔH/RT)_per_s": 13.6}}, "400 °C": {"log10_of_the_rate_per_s": {"ωB97M-V": -6.2, "PBE0-D3(BJ)": -4.7, "r²SCAN-D4": -3.8, "ωB97M(2)": -6.2, "CCSD(T)": -5.8}, "spread_across_methods_in_powers_of_ten": 2.4, "in_ωB97M-V": {"set_by": "the saddle", "ΔH_kJ_per_mol": 256, "log10_of_the_prefactor_of_exp(−ΔH/RT)_per_s": 13.6}}}, "species": [{"species": "BiH2(OEt)", "name": "ethoxodihydridobismuth", "formula": "C2H7BiO", "spin": "singlet", "starts_relaxed": {"by the learned potential": 32, "by DFT, until clearly higher": 3}, "in_PBE0-D3(BJ)": {"bonds_to_the_centre": [{"ligand": "H", "count": 2, "distances_Å": {"Bi–H": 1.802}, "bond_order": 0.95, "relaxed_force_constant_N_per_m": 187, "ligand's_intrinsic_charge_e": -0.13}, {"ligand": "OEt", "count": 1, "distances_Å": {"Bi–O": 2.063}, "bond_order": 0.77, "relaxed_force_constant_N_per_m": 272, "ligand's_intrinsic_charge_e": -0.47}], "angles_degrees": {"H–Bi–H": [89], "H–Bi–O": [94]}, "centre's_charge_e": {"intrinsic": 0.73, "Bader": 1.2}, "dipole_moment_D": 1.47, "highest_filled_level_eV": -7.41, "orbital_gap_eV": 6.22, "zero_point_energy_kJ_per_mol": 215.7, "entropy_at_298_K_J_per_mol_K": 347, "strongest_harmonic_infrared_bands_[cm⁻¹,km/mol]": [[575, 90], [1095, 65], [1138, 121], [1782, 500], [2970, 42]], "atoms_Å": "Bi 0.000 0.000 0.000; H -1.561 0.733 0.521; H 0.857 1.131 1.111; C -0.451 -2.494 3.519; C -0.459 -1.226 2.698; O -0.083 -1.535 1.376; H -0.740 -2.282 4.551; H 0.544 -2.941 3.523; H -1.152 -3.221 3.106; H 0.233 -0.491 3.135; H -1.460 -0.770 2.719"}}, {"species": "BiH2(OH)", "name": "dihydrido(hydroxo)bismuth", "formula": "H3BiO", "spin": "singlet", "starts_relaxed": {"by the learned potential": 24, "by DFT, until clearly higher": 4}, "in_PBE0-D3(BJ)": {"bonds_to_the_centre": [{"ligand": "H", "count": 2, "distances_Å": {"Bi–H": 1.801}, "bond_order": 0.95, "relaxed_force_constant_N_per_m": 188, "ligand's_intrinsic_charge_e": -0.13}, {"ligand": "OH", "count": 1, "distances_Å": {"Bi–O": 2.073}, "bond_order": 0.78, "relaxed_force_constant_N_per_m": 271, "ligand's_intrinsic_charge_e": -0.48}], "angles_degrees": {"H–Bi–H": [89], "H–Bi–O": [96]}, "centre's_charge_e": {"intrinsic": 0.74, "Bader": 1.21}, "dipole_moment_D": 1.77, "highest_filled_level_eV": -7.94, "orbital_gap_eV": 6.62, "zero_point_energy_kJ_per_mol": 66.4, "entropy_at_298_K_J_per_mol_K": 285, "strongest_harmonic_infrared_bands_[cm⁻¹,km/mol]": [[226, 98], [549, 110], [592, 33], [1789, 565], [3902, 65]], "atoms_Å": "Bi 0.000 0.000 0.000; H -0.002 1.415 1.114; H -1.517 -0.576 0.779; O 1.277 -1.163 1.145; H 1.030 -1.137 2.072"}}, {"species": "C2H4", "name": "ethylene", "formula": "C2H4", "smiles": "C=C", "spin": "singlet"}], "run_times": ["search over shapes, conformers and spins, with the learned potential OrbMol-v2, 3 runs (5 to 11 atoms): 14 to 56 s each on 4 vCPUs (AMD EPYC).", "PBE0-D3(BJ) relaxations and vibrations, in the DFT code, 3 runs (5 to 11 atoms): 10 to 239 s each on 4 vCPUs (AMD EPYC).", "single points in four functionals, with PBE0's charges and bond orders, in the DFT code, 4 runs (5 to 11 atoms): 17 to 159 s each on 4 vCPUs (AMD EPYC).", "PBE0 single points without and with spin–orbit coupling, in the DFT code, 4 runs (5 to 11 atoms): 3 to 10 s each on 4 vCPUs (AMD EPYC).", "CCSD(T) in a triple-zeta basis, and MP2 in a quadruple-zeta one, in the DFT code, 2 runs (11 atoms): 33 to 52 s each on 16 vCPUs (AMD EPYC).", "CCSD(T) in a triple-zeta basis, and MP2 in a quadruple-zeta one, in the DFT code (5 atoms): 17 s on 8 vCPUs (AMD EPYC).", "CCSD(T) in a triple-zeta basis, and MP2 in a quadruple-zeta one, in the DFT code (6 atoms): 5 s on 4 vCPUs (AMD EPYC).", "search for the saddle point, with the learned potential OrbMol-v2 (11 atoms): 123 s on 4 vCPUs (AMD EPYC).", "PBE0-D3(BJ) saddle search and vibrations, in the DFT code (11 atoms): 573 s on 4 vCPUs (AMD EPYC)."]}